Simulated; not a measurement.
{"formula": "BaEuAsI", "space_group": "R3m", "property": "magnetic ground state among collinear orders", "method": {"name": "r²SCAN+rVV10", "program": "dft", "known_error": "On compounds whose moments are Eu's in our tests, it told rightly whether a magnet has a net moment or is an antiferromagnet in 40 of 65, gave a net moment to 25 of the 51 antiferromagnets, and gave moments to all 6 that have no magnetic order. Its competing phases and elements may have used any of our builds. Put on one zero, their energies agreed within 0.13 meV per atom in nine of ten, but about one magnetic run in fifty ended in another state."}, "notes": ["The moments are spins alone, and a site's is that within a sphere whose radius is about 0.4 of its atom's shortest bond.", "The values with spin–orbit coupling rest on a further run, with no atom moved and the spins started along c. All the others leave it out.", "The polarisation is averaged over about 0.1 eV.", "r²SCAN can make the volume of a compound of divalent Eu 5% too small."], "caution": "Some of these results are doubtful; see the notes after them.", "structure": {"cell": {"a": 4.62, "c": 23.79}, "sites": [["Ba", "3a", 0, 0, 0], ["Eu", "3a", 0, 0, 0.4706], ["As", "3a", 0, 0, 0.7419], ["I", "3a", 0, 0, 0.2291]], "relaxed_in": "r²SCAN+rVV10", "starting_structure": "a calculated one from the Open Quantum Materials Database"}, "values": {"magnetic_order": "ferromagnetic", "kind_of_order_is_decided_in_this_method": false, "net_moment_μB_per_formula_unit": 7.0, "magnetisation_T": 0.56, "site_moments_μB": {"Eu": 6.85, "As": -0.06}, "spin_polarisation_at_fermi_level_percent": 93, "with_spin_orbit": {"sizes_of_spin_moments_μB": {"Eu": 6.81}, "net_spin_moment_μB_per_formula_unit": 6.97}, "without_it_on_the_same_k_points": {"sizes_of_spin_moments_μB": {"Eu": 6.85}, "net_spin_moment_μB_per_formula_unit": 7.0}, "list_of_orders": [{"order": "parallel spins", "energy_meV_per_magnetic_atom": 0}, {"order": "spins opposed in none of the Eu–Eu pairs at 4.62 Å and all at 8.37 Å", "energy_meV_per_magnetic_atom": 1.9}, {"order": "spins opposed in 2/3 of the Eu–Eu pairs at 4.62 Å and 2/3 at 8.37 Å", "energy_meV_per_magnetic_atom": 6.0}, {"order": "spins opposed in 2/3 of the Eu–Eu pairs at 4.62 Å and 1/3 at 8.37 Å", "energy_meV_per_magnetic_atom": 6.2}]}, "ground_state": {"method": "r²SCAN+rVV10", "program": "dft", "energy_above_hull_meV_per_atom": 17}, "notes_on_the_results": {"notes": ["By their coarse meshes of k-points, the list's energies can be several meV off.", "The magnetic order is undecided, since the lowest states are too close to rank with confidence. One of them has opposed spins and no net moment, and the values are for another.", "This is the lowest state found from four collinear starts. The list's distances and energies, per Eu, are from rougher runs with fewer k-points, on the structure relaxed from parallel spins. With the two compared states relaxed and with the full k-points, the best other state lies 1.7 meV per Eu higher.", "The minority spin has a gap of 1.52 eV, with the Fermi level within 0.05 eV of its upper edge. r²SCAN puts europium's filled 4f states too high, which often closes a gap, and then makes its magnetic order and spin polarisation unreliable. In that functional the crystal's electrons nearly fill whole bands, so the real one may well be a semiconductor.", "Spin–orbit coupling takes the ground state's density of states at the Fermi level from 0.29 to 0.14 per eV per atom.", "r²SCAN+rVV10 can choose the wrong magnetic order in a metal."]}}